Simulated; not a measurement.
{"formula": "NbFe4Pd", "space_group": "F-43m", "property": "electric field gradients and quadrupole couplings", "method": {"name": "r²SCAN", "program": "dft", "known_error": "In our tests on 74 crystals, none a known magnet or with a U, 83 quadrupole couplings lay typically 10% from the measured ones, but small ones can be far off, and in four salts with nearly degenerate d orbitals Fe's Mössbauer splittings were mostly 1.6 to 3 times too large."}, "notes": ["The gradients are for atoms at rest. Vzz is the tensor's principal value of largest size.", "The gradients are those of the magnetic state, whose order, uneven filling of the orbitals or slight distortion can give a site a gradient or an asymmetry that the structure's symmetry forbids. Where it makes a site's atoms differ, the largest is given.", "The remaining notes are on the crystal's structure and ground state.", "r²SCAN puts the magnetic metals Cr, Fe and Co too low in energy beside many of their compounds, so one that has been made can seem unstable, most of all where that element is among its competing phases.", "r²SCAN can give a metal moments that are too large, or that the real one lacks, and can choose the wrong order."], "structure": {"cell": {"a": 6.82}, "sites": [["Nb", "4a", 0, 0, 0], ["Fe", "16e", 0.6259, 0.6259, 0.6259], ["Pd", "4c", 0.25, 0.25, 0.25]], "relaxed_in": "r²SCAN", "starting_structure": "a calculated one from the Alexandria database"}, "values": {"sites": {"Nb": {"Vzz_1e21_V_per_m2": 0.0}, "Fe": {"Vzz_1e21_V_per_m2": -6.0, "asymmetry": 0.0, "Vzz_axis": "along ⟨111⟩"}, "Pd": {"Vzz_1e21_V_per_m2": 0.0}}}, "ground_state": {"method": "r²SCAN", "program": "dft", "energy_above_hull_meV_per_atom": 52, "magnetic_order": "ferrimagnetic"}, "notes_on_the_results": {"notes": ["Among the atoms of Fe, Vzz lies along 4 different directions.", "By Löwdin's projections, Fe's d orbitals hold 6.75 electrons, and dxy + dx²−y² − (dxz + dyz)/2 − dz² is −0.10, with z along the axis of Vzz. These counts move charge from anions to cations, so they compare only between sites with like neighbours, and to about 0.03 electron. A positive imbalance makes Vzz more positive, but uneven p orbitals, which aren't counted, often outweigh it."]}, "run_times": {"this_property": ["r²SCAN single point with electric field gradients (6 atoms, 17×17×17 k-mesh, spin-polarised): 39 s on 16 vCPUs (AMD EPYC).", "r²SCAN single point with electric field gradients (6 atoms, 13×13×13 k-mesh, spin-polarised): 69 s on 4 vCPUs (AMD EPYC).", "r²SCAN single point (6 atoms, 10×10×10 k-mesh, spin-polarised): 48 s on 4 vCPUs (AMD EPYC).", "Together these used 18 vCPU-minutes."]}}